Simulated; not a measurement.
{"series": "added HF, on a rearranged form of bare anatase TiO₂(001)", "what_changes": "the coverage", "about": "These values are gathered from the members' own records, and the series may have further members that aren't given here. A pair of members is compared in the methods that have both. The methods disagree on it if two put it in opposite orders, each by more than any stated margin, and it's otherwise too close to tell if one is within that margin. Signs are counted likewise. A percentage is null where the mean size is within the margin. Agreement between methods doesn't show that they're right.", "quantities": [{"quantity": "the mean energy of HF(g) → HF(surface, split or whole), in eV", "methods_and_checks": ["r²SCAN+rVV10, on the lowest structures that a search on learned potentials and DFT's relaxations found. A mean or a change counts from the starting surface. RPBE, rev-vdW-DF2 and HSE06 are single points on the r²SCAN+rVV10 structures and lattice, and of those only rev-vdW-DF2 has dispersion. The cell keeps the untreated lattice, so a modified layer can be strained. Energies have no zero-point, thermal or spin–orbit terms, and none is a barrier. These values haven't been checked against measurements. The starting surface is a rearranged form, which a search with nothing added found below the surface as it was first made."], "members": [{"member": "0.8 per nm², or 1/9 for each (1×1) cell of the unreconstructed face", "note": "Back bonds broken in the cell: 1. Added atoms that lie beneath a neighbour, other than H on N, O or a halogen: 0. Still whole: 0 of the 1 HF.", "r²SCAN+rVV10": -3.04, "RPBE": -2.44, "rev-vdW-DF2": -2.75, "HSE06": -3.05}, {"member": "1.6 per nm², or 2/9 for each (1×1) cell of the unreconstructed face", "note": "Back bonds broken in the cell: 3. Added atoms that lie beneath a neighbour, other than H on N, O or a halogen: 0. Atoms other than H, N, O, S and halogens that lie over 1.2 Å from the starting places that they best match: 2 Ti (up to 2.4 Å). Still whole: 0 of the 2 HF. New bonds among the surface's own atoms: 6 Ti–O. These changes count from the rearranged start. Of the back bonds of the surface as it was first made it breaks fewer (2), so some may only undo that rearrangement.", "r²SCAN+rVV10": -2.22, "RPBE": -1.1, "rev-vdW-DF2": -1.89, "HSE06": -1.8}, {"member": "3.1 per nm², or 4/9 for each (1×1) cell of the unreconstructed face", "note": "Back bonds broken in the cell: 4. Added atoms that lie beneath a neighbour, other than H on N, O or a halogen: 0. Atoms other than H, N, O, S and halogens that lie over 1.2 Å from the starting places that they best match: 2 Ti (up to 2.5 Å). Still whole: 0 of the 4 HF. New bonds among the surface's own atoms: 6 Ti–O. These changes count from the rearranged start. Of the back bonds of the surface as it was first made it breaks fewer (3), so some may only undo that rearrangement. Formed, and still on the surface: 1 H₂O (1 bonded to an atom of the surface).", "r²SCAN+rVV10": -2.06, "RPBE": -1.17, "rev-vdW-DF2": -1.78, "HSE06": -1.73}, {"member": "5.5 per nm², or 7/9 for each (1×1) cell of the unreconstructed face", "note": "Back bonds broken in the cell: 6. Added atoms that lie beneath a neighbour, other than H on N, O or a halogen: 0. Atoms other than H, N, O, S and halogens that lie over 1.2 Å from the starting places that they best match: 2 Ti (up to 2.6 Å). Still whole: 0 of the 7 HF. New bonds among the surface's own atoms: 7 Ti–O. These changes count from the rearranged start. Of the back bonds of the surface as it was first made it breaks fewer (5), so some may only undo that rearrangement. Formed, and still on the surface: 3 H₂O (3 bonded to an atom of the surface).", "r²SCAN+rVV10": -1.75, "RPBE": -0.94, "rev-vdW-DF2": -1.49, "HSE06": -1.43}, {"member": "7.0 per nm², or 1 for each (1×1) cell of the unreconstructed face", "note": "Back bonds broken in the cell: 7. Added atoms that lie beneath a neighbour, other than H on N, O or a halogen: 0. Atoms other than H, N, O, S and halogens that lie over 1.2 Å from the starting places that they best match: 2 Ti (up to 2.6 Å). Still whole: 0 of the 9 HF. New bonds among the surface's own atoms: 6 Ti–O. Formed, and still on the surface: 4 H₂O (3 bonded to an atom of the surface).", "r²SCAN+rVV10": -1.64, "RPBE": -0.87, "rev-vdW-DF2": -1.39, "HSE06": -1.31}, {"member": "10.9 per nm², or 14/9 for each (1×1) cell of the unreconstructed face", "note": "Back bonds broken in the cell: 12. Added atoms that lie beneath a neighbour, other than H on N, O or a halogen: 0. Atoms other than H, N, O, S and halogens that lie over 1.2 Å from the starting places that they best match: 2 Ti (up to 2.6 Å). Still whole: 0 of the 14 HF. New bonds among the surface's own atoms: 6 Ti–O. These changes count from the rearranged start. Of the back bonds of the surface as it was first made it breaks fewer (11), so some may only undo that rearrangement. Formed, and still on the surface: 4 H₂O (1 bonded to an atom of the surface) and 2 H₃O⁺.", "r²SCAN+rVV10": -1.48, "RPBE": -0.83, "rev-vdW-DF2": -1.28, "HSE06": -1.22}], "agreement": {"margin": 0.03, "all methods": {"on_each_member's_sign": {"agree": 6, "disagree": 0}, "on_each_pair's_order": {"agree": 14, "disagree": 1}}, "RPBE against r²SCAN+rVV10": {"on_each_member's_sign": {"agree": 6, "disagree": 0}, "on_each_pair's_order": {"agree": 14, "disagree": 1}, "mean_difference": 0.807, "mean_absolute_difference_as_percent_of_the_mean_size": 39.7, "mean_absolute_difference_in_changes_between_members_as_percent_of_their_mean_size": 34.1}, "rev-vdW-DF2 against r²SCAN+rVV10": {"on_each_member's_sign": {"agree": 6, "disagree": 0}, "on_each_pair's_order": {"agree": 15, "disagree": 0}, "mean_difference": 0.268, "mean_absolute_difference_as_percent_of_the_mean_size": 13.2, "mean_absolute_difference_in_changes_between_members_as_percent_of_their_mean_size": 8.0}, "HSE06 against r²SCAN+rVV10": {"on_each_member's_sign": {"agree": 6, "disagree": 0}, "on_each_pair's_order": {"agree": 15, "disagree": 0}, "mean_difference": 0.275, "mean_absolute_difference_as_percent_of_the_mean_size": 13.7, "mean_absolute_difference_in_changes_between_members_as_percent_of_their_mean_size": 24.1}}}, {"quantity": "the rise of the vacuum level over the slab's inside, in eV", "methods_and_checks": ["r²SCAN+rVV10, on the lowest structures that a search on learned potentials and DFT's relaxations found. A mean or a change counts from the starting surface. RPBE, rev-vdW-DF2 and HSE06 are single points on the r²SCAN+rVV10 structures and lattice, and of those only rev-vdW-DF2 has dispersion. The cell keeps the untreated lattice, so a modified layer can be strained. Energies have no zero-point, thermal or spin–orbit terms, and none is a barrier. These values haven't been checked against measurements. The starting surface is a rearranged form, which a search with nothing added found below the surface as it was first made. A rebuilt layer's shift of levels depends on the structure that its search ended in, which all the methods share. In 76 such layers a second search moved it by a mean 22% (0.24 eV) in r²SCAN+rVV10, and by up to 2 eV, with a change of sign. It moved 78 plain overlayers' shifts by a mean 4%, and seven of those by 0.05 to 0.5 eV."], "members": [{"member": "0.8 per nm², or 1/9 for each (1×1) cell of the unreconstructed face", "r²SCAN+rVV10": 0.43, "RPBE": 0.41, "rev-vdW-DF2": 0.39, "HSE06": 0.46}, {"member": "1.6 per nm², or 2/9 for each (1×1) cell of the unreconstructed face", "r²SCAN+rVV10": 0.54, "RPBE": 0.51, "rev-vdW-DF2": 0.49, "HSE06": 0.58}, {"member": "3.1 per nm², or 4/9 for each (1×1) cell of the unreconstructed face", "r²SCAN+rVV10": 0.37, "RPBE": 0.35, "rev-vdW-DF2": 0.32, "HSE06": 0.42}, {"member": "5.5 per nm², or 7/9 for each (1×1) cell of the unreconstructed face", "r²SCAN+rVV10": 0.11, "RPBE": 0.11, "rev-vdW-DF2": 0.08, "HSE06": 0.16}, {"member": "7.0 per nm², or 1 for each (1×1) cell of the unreconstructed face", "r²SCAN+rVV10": 0.03, "RPBE": 0.05, "rev-vdW-DF2": 0.01, "HSE06": 0.07}, {"member": "10.9 per nm², or 14/9 for each (1×1) cell of the unreconstructed face", "r²SCAN+rVV10": 0.35, "RPBE": 0.34, "rev-vdW-DF2": 0.32, "HSE06": 0.41}], "agreement": {"margin": 0.03, "all methods": {"on_each_member's_sign": {"agree": 5, "disagree": 0, "too_close_to_tell": 1}, "on_each_pair's_order": {"agree": 14, "disagree": 0, "too_close_to_tell": 1}}, "RPBE against r²SCAN+rVV10": {"on_each_member's_sign": {"agree": 5, "disagree": 0, "too_close_to_tell": 1}, "on_each_pair's_order": {"agree": 14, "disagree": 0, "too_close_to_tell": 1}, "mean_difference": -0.01, "mean_absolute_difference_as_percent_of_the_mean_size": 5.5, "mean_absolute_difference_in_changes_between_members_as_percent_of_their_mean_size": 9.1}, "rev-vdW-DF2 against r²SCAN+rVV10": {"on_each_member's_sign": {"agree": 5, "disagree": 0, "too_close_to_tell": 1}, "on_each_pair's_order": {"agree": 14, "disagree": 0, "too_close_to_tell": 1}, "mean_difference": -0.0367, "mean_absolute_difference_as_percent_of_the_mean_size": 12.0, "mean_absolute_difference_in_changes_between_members_as_percent_of_their_mean_size": 6.2}, "HSE06 against r²SCAN+rVV10": {"on_each_member's_sign": {"agree": 5, "disagree": 0, "too_close_to_tell": 1}, "on_each_pair's_order": {"agree": 14, "disagree": 0, "too_close_to_tell": 1}, "mean_difference": 0.045, "mean_absolute_difference_as_percent_of_the_mean_size": 14.8, "mean_absolute_difference_in_changes_between_members_as_percent_of_their_mean_size": 5.4}}}, {"quantity": "the energy to take off H₂O(g), in eV", "methods_and_checks": ["r²SCAN+rVV10. Each value is one local removal from the lowest structure that a search found, with ligands from within 5 Å. What stays behind was only relaxed, so a value is an upper bound, and can jump by several eV between members with the atom that was within reach and how well its hole heals. All the methods share those structures, so their agreement doesn't make such a jump a trend in etching. None has been checked against a measurement. RPBE, rev-vdW-DF2 and HSE06 are single points on the r²SCAN+rVV10 structures and lattice, and of those only rev-vdW-DF2 has dispersion. The cell keeps the untreated lattice, so a modified layer can be strained. Energies have no zero-point, thermal or spin–orbit terms, and none is a barrier."], "members": [{"member": "1.6 per nm², or 2/9 for each (1×1) cell of the unreconstructed face", "note": "Bonds cut: 2 Ti–O and 2 O–H. It had none of its 2 ligands, and took 2 from other atoms. With the rest in its lowest known form it would be 1.14 eV in r²SCAN+rVV10.", "r²SCAN+rVV10": 2.88, "RPBE": 2.07, "rev-vdW-DF2": 2.62, "HSE06": 2.69}, {"member": "3.1 per nm², or 4/9 for each (1×1) cell of the unreconstructed face", "note": "Bonds cut: 1 Ti–O. It had 2 of its 2 ligands already.", "r²SCAN+rVV10": 1.07, "RPBE": 0.1, "rev-vdW-DF2": 0.84, "HSE06": 0.57}, {"member": "5.5 per nm², or 7/9 for each (1×1) cell of the unreconstructed face", "note": "Bonds cut: 1 Ti–O. It had 2 of its 2 ligands already.", "r²SCAN+rVV10": 1.03, "RPBE": 0.34, "rev-vdW-DF2": 0.85, "HSE06": 0.75}, {"member": "7.0 per nm², or 1 for each (1×1) cell of the unreconstructed face", "note": "Bonds cut: 1 Ti–O. It had 2 of its 2 ligands already.", "r²SCAN+rVV10": 0.97, "RPBE": -0.01, "rev-vdW-DF2": 0.75, "HSE06": 0.48}, {"member": "10.9 per nm², or 14/9 for each (1×1) cell of the unreconstructed face", "note": "Bonds cut: 1 O–H. It had 2 of its 2 ligands already.", "r²SCAN+rVV10": 0.91, "RPBE": 0.64, "rev-vdW-DF2": 0.87, "HSE06": 0.83}], "agreement": {"margin": 0.03, "all methods": {"on_each_member's_sign": {"agree": 4, "disagree": 0, "too_close_to_tell": 1}, "on_each_pair's_order": {"agree": 6, "disagree": 4}}, "RPBE against r²SCAN+rVV10": {"on_each_member's_sign": {"agree": 4, "disagree": 0, "too_close_to_tell": 1}, "on_each_pair's_order": {"agree": 6, "disagree": 4}, "mean_difference": -0.744, "mean_absolute_difference_as_percent_of_the_mean_size": 54.2, "mean_absolute_difference_in_changes_between_members_as_percent_of_their_mean_size": 42.1}, "rev-vdW-DF2 against r²SCAN+rVV10": {"on_each_member's_sign": {"agree": 5, "disagree": 0}, "on_each_pair's_order": {"agree": 6, "disagree": 1, "too_close_to_tell": 3}, "mean_difference": -0.186, "mean_absolute_difference_as_percent_of_the_mean_size": 13.6, "mean_absolute_difference_in_changes_between_members_as_percent_of_their_mean_size": 12.1}, "HSE06 against r²SCAN+rVV10": {"on_each_member's_sign": {"agree": 5, "disagree": 0}, "on_each_pair's_order": {"agree": 6, "disagree": 4}, "mean_difference": -0.308, "mean_absolute_difference_as_percent_of_the_mean_size": 22.4, "mean_absolute_difference_in_changes_between_members_as_percent_of_their_mean_size": 28.2}}}, {"quantity": "the energy to take off TiF₄(g), in eV", "methods_and_checks": ["r²SCAN+rVV10. Each value is one local removal from the lowest structure that a search found, with ligands from within 5 Å. What stays behind was only relaxed, so a value is an upper bound, and can jump by several eV between members with the atom that was within reach and how well its hole heals. All the methods share those structures, so their agreement doesn't make such a jump a trend in etching. None has been checked against a measurement. RPBE, rev-vdW-DF2 and HSE06 are single points on the r²SCAN+rVV10 structures and lattice, and of those only rev-vdW-DF2 has dispersion. The cell keeps the untreated lattice, so a modified layer can be strained. Energies have no zero-point, thermal or spin–orbit terms, and none is a barrier."], "members": [{"member": "3.1 per nm², or 4/9 for each (1×1) cell of the unreconstructed face", "note": "Bonds cut: 5 Ti–O and 5 Ti–F. It had none of its 4 ligands, and took 4 from other atoms.", "r²SCAN+rVV10": 6.36, "RPBE": 4.07, "rev-vdW-DF2": 5.53, "HSE06": 5.64}, {"member": "5.5 per nm², or 7/9 for each (1×1) cell of the unreconstructed face", "note": "Bonds cut: 3 Ti–O and 3 Ti–F. It had 3 of its 4 ligands, and took 1 from other atoms. With the rest in its lowest known form it would be 3.29 eV in r²SCAN+rVV10.", "r²SCAN+rVV10": 4.25, "RPBE": 1.83, "rev-vdW-DF2": 3.43, "HSE06": 3.32}, {"member": "7.0 per nm², or 1 for each (1×1) cell of the unreconstructed face", "note": "Bonds cut: 3 Ti–O and 3 Ti–F. It had 3 of its 4 ligands, and took 1 from other atoms. With the rest in its lowest known form it would be 3.86 eV in r²SCAN+rVV10.", "r²SCAN+rVV10": 4.35, "RPBE": 1.68, "rev-vdW-DF2": 3.47, "HSE06": 3.34}, {"member": "10.9 per nm², or 14/9 for each (1×1) cell of the unreconstructed face", "note": "Bonds cut: 3 Ti–O and 3 Ti–F. It had 3 of its 4 ligands, and took 1 from other atoms.", "r²SCAN+rVV10": 3.12, "RPBE": 1.18, "rev-vdW-DF2": 2.49, "HSE06": 2.34}], "agreement": {"margin": 0.03, "all methods": {"on_each_member's_sign": {"agree": 4, "disagree": 0}, "on_each_pair's_order": {"agree": 5, "disagree": 1}}, "RPBE against r²SCAN+rVV10": {"on_each_member's_sign": {"agree": 4, "disagree": 0}, "on_each_pair's_order": {"agree": 5, "disagree": 1}, "mean_difference": -2.33, "mean_absolute_difference_as_percent_of_the_mean_size": 51.5, "mean_absolute_difference_in_changes_between_members_as_percent_of_their_mean_size": 23.6}, "rev-vdW-DF2 against r²SCAN+rVV10": {"on_each_member's_sign": {"agree": 4, "disagree": 0}, "on_each_pair's_order": {"agree": 6, "disagree": 0}, "mean_difference": -0.79, "mean_absolute_difference_as_percent_of_the_mean_size": 17.5, "mean_absolute_difference_in_changes_between_members_as_percent_of_their_mean_size": 7.7}, "HSE06 against r²SCAN+rVV10": {"on_each_member's_sign": {"agree": 4, "disagree": 0}, "on_each_pair's_order": {"agree": 5, "disagree": 0, "too_close_to_tell": 1}, "mean_difference": -0.86, "mean_absolute_difference_as_percent_of_the_mean_size": 19.0, "mean_absolute_difference_in_changes_between_members_as_percent_of_their_mean_size": 10.4}}}]}